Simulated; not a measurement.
{"formula": "MgTiCoRh", "space_group": "F-43m", "property": "magnetic moments under pressure", "method": {"name": "r²SCAN, from cells of slightly less and more volume with the shape and atoms relaxed, at 0 K", "program": "dft", "known_error": "In our tests of r²SCAN on three strongly magnetic metals, the net moment's fall with pressure was within 12% of the measured one in two of them, but three times too small in YFe₂, and in 29 crystals whose d ln m/d ln V was 1 or more, another meta-GGA found no magnetic order in half, and typically differed by a factor of two in the rest."}, "notes": ["The remaining notes are on the crystal's structure and ground state.", "r²SCAN puts the magnetic metals Cr, Fe and Co too low in energy beside many of their compounds, so one that has been made can seem unstable, most of all where that element is among its competing phases.", "r²SCAN can give a metal moments that are too large, or that the real one lacks, and can choose the wrong order."], "values": {"log_moment_slope_with_log_volume": 4.97, "hydrostatic_bulk_modulus_GPa": 138}, "structure": {"cell": {"a": 6.053}, "sites": [["Mg", "4a", 0, 0, 0], ["Ti", "4b", 0.5, 0.5, 0.5], ["Co", "4c", 0.25, 0.25, 0.25], ["Rh", "4d", 0.75, 0.75, 0.75]], "relaxed_in": "r²SCAN", "starting_structure": "a calculated one from the Alexandria database"}, "ground_state": {"method": "r²SCAN", "program": "dft", "energy_above_hull_meV_per_atom": 74, "magnetic_order": "antiferromagnetic"}, "notes_on_the_results": {"notes": ["With 2% less and more volume (steps of 0.02 in ln V), and the shape and atoms relaxed, in the same magnetic order, the pressure changes by +2.87 and −2.64 GPa, which is a bulk modulus of 138 GPa.", "The integral of the spin density's size, which is 0.41 μB per atom, changes by −10.62% when squeezed and by +9.25% when stretched, so d ln m/d ln V is 4.97."]}, "run_times": {"this_property": ["r²SCAN relaxation in a fixed cell, 7 runs (16 atoms, 392 k-points, spin-polarised, 1 step): 27 to 56 s each on 16 vCPUs, summing to 4.0 min."]}}